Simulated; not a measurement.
{"material": "amorphous Si₄₁Se₅₉", "nominal_atomic_percent": {"Se": 59.0, "Si": 41.0}, "how_its_cells_were_made": "A learned potential (a NEP) cooled 6 melts of about 100 atoms (starting temperature 1200 K) at 0.7 K/ps, under 0.3 GPa, and another, PET-MAD, annealed them. VASP, in r²SCAN+rVV10 without spin, then relaxed each glass's atoms and volume at 0 K. The melts were cooled under a load, which was chosen to bring six trial glasses near their measured densities. So fast a quench leaves more disorder than a real glass has, and the composition may really crystallise or unmix.", "cell": "Number 6 of 6. One cell's values scatter about the glass's.", "atoms_in_the_cell": {"Se": 59, "Si": 41}, "structure": {"method": "A learned potential's quench, last relaxed in r²SCAN+rVV10 by our DFT code.", "cubic_cell_side_angstrom": 14.26, "positions_angstrom": {"Se": [[12.76, 12.62, 12.39], [3.42, 1.39, 8.3], [5.71, 1.98, 2.7], [0.14, 9.35, 0.47], [1.66, 12.18, 8.55], [10.52, 9.78, 0.02], [4.99, 11.41, 10.0], [2.09, 12.29, 12.55], [9.39, 13.81, 3.18], [12.26, 12.33, 1.67], [8.38, 10.3, 11.74], [8.8, 2.98, 4.74], [2.84, 3.32, 4.76], [12.49, 7.36, 8.33], [0.68, 0.83, 10.84], [7.12, 5.75, 2.92], [5.0, 0.42, 12.55], [3.62, 5.83, 13.66], [5.09, 11.03, 4.24], [14.08, 0.38, 7.23], [10.41, 6.09, 1.25], [3.25, 5.96, 9.18], [7.28, 3.91, 14.24], [4.15, 7.36, 4.72], [7.92, 9.36, 8.25], [12.28, 1.47, 4.58], [11.86, 5.33, 4.81], [12.35, 3.5, 8.12], [11.42, 10.8, 7.03], [8.55, 10.82, 4.77], [7.75, 13.37, 9.99], [5.2, 11.13, 13.52], [10.11, 14.06, 6.72], [14.01, 1.26, 1.27], [3.32, 13.62, 1.58], [7.82, 7.52, 13.67], [8.26, 2.38, 8.36], [12.39, 9.08, 3.33], [3.0, 13.85, 5.31], [3.61, 8.72, 1.53], [0.22, 5.19, 11.25], [3.29, 9.0, 7.71], [0.72, 5.84, 6.68], [10.36, 2.59, 1.49], [6.73, 14.12, 5.88], [2.5, 8.92, 11.49], [6.37, 5.84, 7.36], [11.28, 6.5, 12.14], [9.41, 7.52, 5.77], [11.9, 2.67, 12.64], [12.65, 9.45, 10.62], [6.04, 4.06, 10.87], [0.89, 6.6, 3.13], [11.27, 0.65, 9.88], [5.92, 7.84, 10.51], [9.3, 5.95, 9.4], [1.51, 10.13, 4.29], [13.96, 5.04, 0.49], [9.15, 13.46, 13.62]], "Si": [[3.68, 2.06, 13.44], [1.47, 2.21, 12.51], [0.35, 8.8, 2.72], [1.67, 2.36, 9.41], [8.3, 7.0, 7.73], [3.73, 1.62, 1.51], [3.67, 10.86, 11.78], [8.38, 1.42, 6.31], [2.34, 3.25, 2.48], [0.79, 3.76, 5.7], [3.76, 8.16, 9.74], [12.75, 5.47, 7.0], [11.96, 1.42, 0.3], [9.58, 9.52, 9.97], [8.17, 5.81, 0.89], [10.96, 7.59, 10.1], [8.63, 13.06, 5.18], [11.4, 10.8, 9.35], [10.28, 1.64, 3.54], [3.7, 11.23, 8.02], [3.92, 13.02, 13.7], [3.76, 4.92, 1.52], [0.17, 2.61, 7.63], [11.44, 13.41, 14.08], [12.39, 10.04, 1.26], [5.94, 4.09, 1.83], [13.22, 3.58, 4.2], [2.15, 3.93, 11.04], [0.02, 3.42, 2.06], [4.13, 4.08, 12.25], [3.16, 6.82, 2.74], [13.98, 3.67, 12.93], [3.4, 11.62, 5.73], [11.3, 12.74, 10.66], [2.03, 14.08, 7.35], [9.25, 0.42, 8.96], [5.51, 5.82, 9.54], [3.62, 9.39, 3.73], [9.48, 9.7, 6.51], [9.18, 12.45, 11.58], [10.11, 7.58, 13.8]]}}, "density": {"method": "The volume that VASP's r²SCAN+rVV10 gave after the learned potential's quench.", "known_error": "It was about 4% under the measured density in 32 chalcogenide glasses and films.", "g_per_cm3": 3.33}, "thermal_conductivity": {"method": "Calculated by the harmonic theory of Allen and Feldman, in r²SCAN+rVV10 without spin, by our plane-wave PAW DFT code. That relaxed the cell's atoms again at its volume, to 0.003 eV/Å, and found its force constants by perturbation theory, at 300 eV and Γ. They were interpolated to 4×4×4 wavevectors, with the long-ranged forces of the Born charges. A mode's diffusivity sums its couplings to the others by the heat flux, and we gave that sum's delta function a Gaussian's standard deviation of 0.55 meV, which is four spacings of the lower half of the modes. The modes have Bose–Einstein statistics, and the structure is frozen at every temperature. Anharmonicity, the long free paths of sound waves, any electrons' heat and a film's interfaces are left out.", "known_error": "It usually reads low, and it failed its check on changes. For about 35 chalcogenide glasses and films at room temperature, it gave a median of about 0.75 of the measured value, and 0.6 to 1.15 for eight in ten. Most bulk selenides read about 0.7, as did Ge₂Sb₂Te₅, the best-measured film, while one laboratory's films and two Te-rich glasses mostly read high. It followed the changes among bulk Ge–Ga–Se glasses, but among like tellurides it did worse than assuming none. Other temperatures are unchecked, and many such glasses soften or crystallise below 600 K.", "at_300_k_w_per_m_k": 0.188, "along_x_y_and_z_at_300_k_w_per_m_k": [0.147, 0.212, 0.205], "by_temperature_w_per_m_k": {"100 K": 0.143, "150 K": 0.163, "200 K": 0.175, "250 K": 0.183, "300 K": 0.188, "400 K": 0.194, "500 K": 0.196, "600 K": 0.198}}, "dielectric_response": {"method": "Perturbation theory in r²SCAN+rVV10 by our DFT code, on one shifted k-point, with the ions' part from the harmonic modes at Γ. One soft mode can dominate that part in a cell.", "known_error": "These weren't checked against measurements, and defect levels in a quenched cell's gap can inflate them. In 99 chalcogenide cells the electronic constant was a median 6% above that of a method in VASP, and the static one 9%.", "electronic_dielectric_constant": 5.86, "static_dielectric_constant": 8.3, "mean_born_charges_e": {"Se": -1.2, "Si": 1.72}}, "run_times": ["r²SCAN+rVV10 relaxation, perturbation theory with a field and Allen–Feldman sums in our DFT code (100 atoms): 629 s on 16 vCPUs (AMD EPYC)."]}